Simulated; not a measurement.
{"formula": "CaIr2Zn9", "space_group": "I4_1/amd", "property": "plasma frequency and Fermi velocity", "method": {"name": "r²SCAN", "program": "The DFT code and BoltzTraP2 26.3.1", "known_error": "In our tests on 28 metals, its plasma frequencies missed the measured ones by 13% in the median and were mostly too high, most of all in the magnets Fe and FeSn, at 1.7 and 2.6 times the measured."}, "notes": ["BoltzTraP2 interpolated the bands from 943 irreducible k-points. The sums over the Fermi surface are at 300 K, without spin–orbit coupling. The plasma frequency is Drude's, unscreened. All electrons are taken to have one mean free path λ, which isn't calculated. Correlations that make electrons heavier are left out."], "values": {"plasma_frequency_eV": 3.59, "rms_fermi_velocity_1e5_m_per_s": 4.76, "resistivity_times_mean_free_path_1e-16_ohm_m2": 19.9, "lowest_plasma_frequency_eV": 3.49, "highest_plasma_frequency_eV": 3.8, "resistivity_times_mean_free_path_along_best_axis_1e-16_ohm_m2": 18.3, "resistivity_times_mean_free_path_along_worst_axis_1e-16_ohm_m2": 20.8}, "structure": {"origin_choice": 2, "cell": {"a": 10.455, "c": 6.897}, "sites": [["Ca", "4a", 0, 0.75, 0.125], ["Ir", "8d", 0, 0, 0.5], ["Zn", "4b", 0, 0.25, 0.375], ["Zn", "32i", 0.1219, 0.0414, 0.1831]], "relaxed_in": "r²SCAN", "starting_structure": "a calculated one from the Alexandria database"}, "ground_state": {"method": "r²SCAN", "program": "dft", "energy_above_hull_meV_per_atom": 27, "magnetic_order": "none"}, "notes_on_the_results": {"notes": ["The plasma frequency is 3.49 eV in the ab plane and 3.80 along c, with a root mean square of 3.59. On their own k-mesh, these sums have 0.34 states per eV and atom at the Fermi level.", "The resistivity times λ is 20.8 × 10⁻¹⁶ Ω m² in the ab plane and 18.3 along c, with a harmonic mean of 19.9."]}, "run_times": {"this_property": ["r²SCAN single point with band energies, 9 runs (24 atoms, 160 k-points): from 13 s (bands at 36 k-points) to 2.9 min (bands at 943 k-points) on 16 vCPUs, summing to 14 min.", "BoltzTraP2, band interpolation and Boltzmann transport, 5 runs (24 atoms): from 4 s (7 bands, 36 irreducible k-points) to 13 s (8 bands, 943 irreducible k-points) on 4 vCPUs (AMD EPYC), summing to 35 s.", "Together these used 3.8 vCPU-hours."]}}